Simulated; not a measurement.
{"formula": "PbEu2SnTe4", "space_group": "P4/mmm", "property": "Mössbauer parameters", "of": {"nucleus": "119Sn"}, "method": {"name": "r²SCAN+rVV10", "program": "dft", "known_error": "In our tests its isomer shifts missed 27 measured ones by 0.12 mm/s on average, and its splittings were typically a quarter off, and too large for tin(II)."}, "notes": ["The parameters are for atoms at rest. Velocities are for the γ ray of 23.87 keV. The splitting has the sign of eQVzz, for the excited level's tabulated quadrupole moment Q of −132 mb (Stone, IAEA, INDC(NDS)-0833, 2021).", "The hyperfine field rests on the calculated magnetic order, leaves out its orbital and dipolar parts, and isn't given as a value. At Sb in Pd₂MnSb it was 15% too large (Phys. Rev. C 13, OSTI 7362589).", "The isomer shift is against CaSnO₃ or SnO₂, from the density at the nucleus by a straight line that is fitted to the measured shifts of 27 sites. How well it ranks similar crystals hasn't been tested.", "Spin–orbit coupling is left out, which can move the gradients at and beside Pb, Eu, Sn and Te. In our tests it moved some heavy elements' by next to nothing, and Bi's in Bi₂Se₃ by over half.", "The gradients are those of the magnetic state, whose order, uneven filling of the orbitals or slight distortion can give a site a gradient or an asymmetry that the structure's symmetry forbids.", "The remaining notes are on the crystal's structure and ground state.", "r²SCAN can make the volume of a compound of divalent Eu 5% too small.", "r²SCAN puts europium's filled 4f states too high, so the real gap may be much wider than r²SCAN's.", "With spin–orbit coupling a gap in r²SCAN+rVV10 is usually too narrow, so it needn't be nearer the real one than the gap without.", "r²SCAN+rVV10 can choose the wrong magnetic order, or give one to a crystal that really has none."], "values": {"sites": {"Sn": {"isomer_shift_mm_per_s": 3.6, "quadrupole_splitting_mm_per_s": -0.09, "Vzz_1e21_V_per_m2": 1.08, "asymmetry": 0.06, "Vzz_axis": "along c (towards a neighbouring Te)", "contact_hyperfine_field_T": null}}}, "structure": {"cell": {"a": 4.58, "c": 12.985}, "sites": [["Pb", "1a", 0, 0, 0], ["Eu", "2h", 0.5, 0.5, 0.2504], ["Sn", "1b", 0, 0, 0.5], ["Te", "1c", 0.5, 0.5, 0], ["Te", "1d", 0.5, 0.5, 0.5], ["Te", "2g", 0, 0, 0.253]], "relaxed_in": "r²SCAN+rVV10", "starting_structure": "a calculated one, made by putting other elements into a structure from the Materials Project or the Crystallography Open Database and relaxing it with the learned potential PET-OMat"}, "ground_state": {"method": "r²SCAN+rVV10", "program": "dft", "energy_above_hull_meV_per_atom": 12, "magnetic_order": "antiferromagnetic"}, "notes_on_the_results": {"notes": ["At Sn the calculation gives a contact hyperfine field of zero.", "By Löwdin's projections, Sn's valence shell holds 1.90 s and 1.87 p electrons, of which the p orbital along the axis of Vzz holds 0.61 electrons, and the two across it 0.63 each on average. These counts move charge from anions to cations, so they compare only between sites with like neighbours, and to about 0.03 electron. In our tests an imbalance of under 0.2 electron followed the gradient poorly. In a few test crystals an s electron was worth about +3.6 mm/s of shift, and a p electron −0.4."]}, "run_times": {"this_property": ["r²SCAN+rVV10 single point with electric field gradients (16 atoms, 192 k-points, spin-polarised): 2.0 min on 16 vCPUs (Intel Xeon).", "r²SCAN+rVV10 single point (16 atoms, 192 k-points, spin-polarised): 2.1 min on 16 vCPUs (Intel Xeon).", "Together these used 66 vCPU-minutes."]}}